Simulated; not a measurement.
{"material": "amorphous Hf₀.₉Sr₀.₁O₁.₆₃N₀.₁₈ on 4H-SiC", "family": "amorphous insulators on GaN and silicon carbide", "design": {"channel": "4H-SiC", "host": "Hf", "guest": "Sr", "share": 0.1, "nitrogen": 0.1}, "what": "one periodic stack of amorphous Hf₀.₉Sr₀.₁O₁.₆₃N₀.₁₈ and 4H-SiC(0001), with two interfaces", "formula": "Hf31Sr3C120H24N8O65Si120", "method": "Quenched from the melt with the learned potential PET-MAD, and partly relaxed in r²SCAN with the channel's inner planes held. The barriers use this stack's line-up, HSE06 edges for the channel, and dielectric-dependent PBE0 edges for the vibrating glass. The channel is two mirrored halves, whose backs are capped with hydrogen and face each other across a gap.", "check_against_measurements": {"summary": "Barriers for holes were compared with 18 photoemission values from three groups, mostly of simple oxides on GaN. A change of insulator within one group's values was 0.63 eV off, against 1.03 eV for predicting no change, but among the metal oxides alone it was hardly better than predicting no change. Barriers for electrons failed the same check (1.6 eV off, no better than no change), and oxynitrides, the interface's own dipole and the other properties are unchecked.", "properties": {"barrier for holes": {"bar": "missed, with an error in a change of 0.63 eV, where 0.5 was allowed and predicting no change gives 1.03", "least_change_taken_as_resolved": "0.65 eV"}}, "failed": {"barrier for electrons": "an error in a change of 1.63 eV, against a bar of 0.50 and 1.60 for predicting no change"}}, "known_limit": "Against 12 measured cases on GaN and SiC, ten of this method's conduction edges were within about 0.8 eV, as often high as low. MgO's was about 3 eV too low, and that of an oxide of Al and Ti 1.5 eV too high. So a change in the barrier for electrons between insulators was no better than predicting none.", "caveats": ["By our own rule, a cell is partly crystallised if its cations' strongest Bragg peak is over half a perfect crystal's. Glassy ones have 0.15 to 0.4 of it, and some lie between.", "The hybrid's gaps of these glasses can miss those of real films by about 2 eV either way. Silica's is 9.9 eV against a measured 8.9 (Afanas'ev and Stesmans, 2000), and MgO's barriers on GaN are 2.3 eV for holes and 0.1 for electrons, against a measured 1.2 and 2.8 (Supardan and colleagues, 2019)."], "against_photoemission": "This very pair wasn't compared. In the check's HfO₂ on 4H-SiC, the insulator's conduction edge over the channel's valence edge is 0.23 eV above one group's measured value, and the barrier for holes is 0.57 eV above one group's measured value. Nitrogen moves the valence edge, and this design may miss by another amount.", "quench_ps": 13.8, "partly_crystallised": false, "strongest_bragg_peak_of_the_cations": 0.475, "barriers_ev": {"electrons": 0.251, "holes": 1.9}, "r2scan_gap_at_one_k_point_ev": 2.183, "largest_force_left_ev_angstrom": 0.069, "structure_from_learned_potential": {"lattice_angstrom": [[9.228, 5.328, 0.0], [-9.228, 5.328, 0.0], [0.0, 0.0, 44.145]], "sites_fractional": [["Si", 0.996, 0.5031, 0.6205], ["Si", 0.1613, 0.8357, 0.622], ["Si", 0.9975, 0.0025, 0.6186], ["Si", 0.1635, 0.331, 0.6196], ["Si", 0.3284, 0.6691, 0.6217], ["Si", 0.335, 0.1712, 0.6224], ["Si", 0.4954, 0.5039, 0.6192], ["Si", 0.6651, 0.8347, 0.6207], ["Si", 0.4991, 0.0006, 0.6232], ["Si", 0.6657, 0.3358, 0.6211], ["Si", 0.8287, 0.6687, 0.622], ["Si", 0.832, 0.1736, 0.6188], ["C", 0.1642, 0.6704, 0.6072], ["C", 0.3323, 0.0018, 0.6085], ["C", 0.168, 0.1677, 0.6061], ["C", 0.328, 0.5021, 0.6064], ["C", 0.4975, 0.8339, 0.6076], ["C", 0.499, 0.337, 0.6071], ["C", 0.6642, 0.6692, 0.6063], ["C", 0.8294, 0.0027, 0.6062], ["C", 0.6621, 0.1675, 0.6064], ["C", 0.83, 0.5028, 0.6067], ["C", 0.9964, 0.8337, 0.6067], ["C", 0.0, 0.3372, 0.606], ["Si", 0.1664, 0.6676, 0.5641], ["Si", 0.3333, 0.0004, 0.5647], ["Si", 0.1676, 0.1669, 0.5635], ["Si", 0.3322, 0.5006, 0.5636], ["Si", 0.4994, 0.8335, 0.5643], ["Si", 0.4998, 0.3337, 0.564], ["Si", 0.6665, 0.6671, 0.5636], ["Si", 0.8321, 0.0001, 0.5634], ["Si", 0.6652, 0.1664, 0.5638], ["Si", 0.8325, 0.5005, 0.564], ["Si", 0.9996, 0.8328, 0.5639], ["Si", 0.0001, 0.3342, 0.5634], ["C", 0.1667, 0.5, 0.5496], ["C", 0.3333, 0.8333, 0.5496], ["C", 0.1667, 1.0, 0.5496], ["C", 0.3333, 0.3333, 0.5496], ["C", 0.5, 0.6667, 0.5496], ["C", 0.5, 0.1667, 0.5496], ["C", 0.6667, 0.5, 0.5496], ["C", 0.8333, 0.8333, 0.5496], ["C", 0.6667, 1.0, 0.5496], ["C", 0.8333, 0.3333, 0.5496], ["C", 0.0, 0.6667, 0.5496], ["C", 0.0, 0.1667, 0.5496], ["Si", 0.1667, 0.5, 0.5067], ["Si", 0.3333, 0.8333, 0.5067], ["Si", 0.1667, 1.0, 0.5067], ["Si", 0.3333, 0.3333, 0.5067], ["Si", 0.5, 0.6667, 0.5067], ["Si", 0.5, 0.1667, 0.5067], ["Si", 0.6667, 0.5, 0.5067], ["Si", 0.8333, 0.8333, 0.5067], ["Si", 0.6667, 1.0, 0.5067], ["Si", 0.8333, 0.3333, 0.5067], ["Si", 0.0, 0.6667, 0.5067], ["Si", 0.0, 0.1667, 0.5067], ["C", 0.1667, 0.6667, 0.4924], ["C", 0.3333, 0.0, 0.4924], ["C", 0.1667, 0.1667, 0.4924], ["C", 0.3333, 0.5, 0.4924], ["C", 0.5, 0.8333, 0.4924], ["C", 0.5, 0.3333, 0.4924], ["C", 0.6667, 0.6667, 0.4924], ["C", 0.8333, 0.0, 0.4924], ["C", 0.6667, 0.1667, 0.4924], ["C", 0.8333, 0.5, 0.4924], ["C", 0.0, 0.8333, 0.4924], ["C", 0.0, 0.3333, 0.4924], ["Si", 0.1667, 0.6667, 0.4497], ["Si", 0.3333, 0.0, 0.4497], ["Si", 0.1667, 0.1667, 0.4497], ["Si", 0.3333, 0.5, 0.4497], ["Si", 0.5, 0.8333, 0.4497], ["Si", 0.5, 0.3333, 0.4497], ["Si", 0.6667, 0.6667, 0.4497], ["Si", 0.8333, 0.0, 0.4497], ["Si", 0.6667, 0.1667, 0.4497], ["Si", 0.8333, 0.5, 0.4497], ["Si", 0.0, 0.8333, 0.4497], ["Si", 0.0, 0.3333, 0.4497], ["C", 1.0, 0.5, 0.4355], ["C", 0.1667, 0.8333, 0.4355], ["C", 0.0, 0.0, 0.4355], ["C", 0.1667, 0.3333, 0.4355], ["C", 0.3333, 0.6667, 0.4355], ["C", 0.3333, 0.1667, 0.4355], ["C", 0.5, 0.5, 0.4355], ["C", 0.6667, 0.8333, 0.4355], ["C", 0.5, 1.0, 0.4355], ["C", 0.6667, 0.3333, 0.4355], ["C", 0.8333, 0.6667, 0.4355], ["C", 0.8333, 0.1667, 0.4355], ["Si", 1.0, 0.5, 0.3926], ["Si", 0.1667, 0.8333, 0.3926], ["Si", 0.0, 0.0, 0.3926], ["Si", 0.1667, 0.3333, 0.3926], ["Si", 0.3333, 0.6667, 0.3926], ["Si", 0.3333, 0.1667, 0.3926], ["Si", 0.5, 0.5, 0.3926], ["Si", 0.6667, 0.8333, 0.3926], ["Si", 0.5, 1.0, 0.3926], ["Si", 0.6667, 0.3333, 0.3926], ["Si", 0.8333, 0.6667, 0.3926], ["Si", 0.8333, 0.1667, 0.3926], ["C", 0.1667, 0.6667, 0.3783], ["C", 0.3333, 0.0, 0.3783], ["C", 0.1667, 0.1667, 0.3783], ["C", 0.3333, 0.5, 0.3783], ["C", 0.5, 0.8333, 0.3783], ["C", 0.5, 0.3333, 0.3783], ["C", 0.6667, 0.6667, 0.3783], ["C", 0.8333, 0.0, 0.3783], ["C", 0.6667, 0.1667, 0.3783], ["C", 0.8333, 0.5, 0.3783], ["C", 0.0, 0.8333, 0.3783], ["C", 0.0, 0.3333, 0.3783], ["H", 0.1667, 0.6667, 0.3541], ["H", 0.3333, 0.0, 0.3541], ["H", 0.1667, 0.1667, 0.3541], ["H", 0.3333, 0.5, 0.3541], ["H", 0.5, 0.8333, 0.3541], ["H", 0.5, 0.3333, 0.3541], ["H", 0.6667, 0.6667, 0.3541], ["H", 0.8333, 0.0, 0.3541], ["H", 0.6667, 0.1667, 0.3541], ["H", 0.8333, 0.5, 0.3541], ["H", 0.0, 0.8333, 0.3541], ["H", 0.0, 0.3333, 0.3541], ["Si", 0.0013, 0.499, 0.0001], ["Si", 0.1687, 0.8342, 0.9989], ["Si", 0.0017, 0.0043, 0.9989], ["Si", 0.1706, 0.3359, 0.9996], ["Si", 0.3335, 0.6708, 0.0018], ["Si", 0.3367, 0.1701, 0.9975], ["Si", 0.5051, 0.5019, 0.0007], ["Si", 0.6709, 0.8362, 0.0002], ["Si", 0.5016, 0.0015, 0.9988], ["Si", 0.67, 0.3381, 0.9991], ["Si", 0.8394, 0.6716, 0.9996], ["Si", 0.834, 0.1657, 0.9992], ["C", 0.1656, 0.6671, 0.0144], ["C", 0.3354, 0.0024, 0.0126], ["C", 0.1714, 0.1699, 0.0134], ["C", 0.3377, 0.5039, 0.0142], ["C", 0.5025, 0.8363, 0.0142], ["C", 0.5025, 0.3343, 0.0138], ["C", 0.6707, 0.6692, 0.0137], ["C", 0.8344, 0.002, 0.0145], ["C", 0.6679, 0.1692, 0.0128], ["C", 0.836, 0.5019, 0.0139], ["C", 0.0041, 0.8371, 0.0137], ["C", 0.0011, 0.3328, 0.0139], ["Si", 0.1659, 0.6667, 0.0572], ["Si", 0.3334, 0.0007, 0.0562], ["Si", 0.1677, 0.167, 0.0563], ["Si", 0.3341, 0.5004, 0.057], ["Si", 0.5007, 0.8342, 0.057], ["Si", 0.5001, 0.333, 0.0568], ["Si", 0.6676, 0.6673, 0.0569], ["Si", 0.8337, 0.0006, 0.0569], ["Si", 0.6668, 0.1671, 0.0564], ["Si", 0.8337, 0.5002, 0.0568], ["Si", 0.0009, 0.8341, 0.0565], ["Si", 0.9999, 0.3328, 0.0568], ["C", 0.1667, 0.5, 0.0712], ["C", 0.3333, 0.8333, 0.0712], ["C", 0.1667, 1.0, 0.0712], ["C", 0.3333, 0.3333, 0.0712], ["C", 0.5, 0.6667, 0.0712], ["C", 0.5, 0.1667, 0.0712], ["C", 0.6667, 0.5, 0.0712], ["C", 0.8333, 0.8333, 0.0712], ["C", 0.6667, 1.0, 0.0712], ["C", 0.8333, 0.3333, 0.0712], ["C", 0.0, 0.6667, 0.0712], ["C", 0.0, 0.1667, 0.0712], ["Si", 0.1667, 0.5, 0.1141], ["Si", 0.3333, 0.8333, 0.1141], ["Si", 0.1667, 1.0, 0.1141], ["Si", 0.3333, 0.3333, 0.1141], ["Si", 0.5, 0.6667, 0.1141], ["Si", 0.5, 0.1667, 0.1141], ["Si", 0.6667, 0.5, 0.1141], ["Si", 0.8333, 0.8333, 0.1141], ["Si", 0.6667, 1.0, 0.1141], ["Si", 0.8333, 0.3333, 0.1141], ["Si", 0.0, 0.6667, 0.1141], ["Si", 0.0, 0.1667, 0.1141], ["C", 0.1667, 0.6667, 0.1284], ["C", 0.3333, 0.0, 0.1284], ["C", 0.1667, 0.1667, 0.1284], ["C", 0.3333, 0.5, 0.1284], ["C", 0.5, 0.8333, 0.1284], ["C", 0.5, 0.3333, 0.1284], ["C", 0.6667, 0.6667, 0.1284], ["C", 0.8333, 0.0, 0.1284], ["C", 0.6667, 0.1667, 0.1284], ["C", 0.8333, 0.5, 0.1284], ["C", 0.0, 0.8333, 0.1284], ["C", 0.0, 0.3333, 0.1284], ["Si", 0.1667, 0.6667, 0.1711], ["Si", 0.3333, 0.0, 0.1711], ["Si", 0.1667, 0.1667, 0.1711], ["Si", 0.3333, 0.5, 0.1711], ["Si", 0.5, 0.8333, 0.1711], ["Si", 0.5, 0.3333, 0.1711], ["Si", 0.6667, 0.6667, 0.1711], ["Si", 0.8333, 0.0, 0.1711], ["Si", 0.6667, 0.1667, 0.1711], ["Si", 0.8333, 0.5, 0.1711], ["Si", 0.0, 0.8333, 0.1711], ["Si", 0.0, 0.3333, 0.1711], ["C", 1.0, 0.5, 0.1852], ["C", 0.1667, 0.8333, 0.1852], ["C", 0.0, 0.0, 0.1852], ["C", 0.1667, 0.3333, 0.1852], ["C", 0.3333, 0.6667, 0.1852], ["C", 0.3333, 0.1667, 0.1852], ["C", 0.5, 0.5, 0.1852], ["C", 0.6667, 0.8333, 0.1852], ["C", 0.5, 1.0, 0.1852], ["C", 0.6667, 0.3333, 0.1852], ["C", 0.8333, 0.6667, 0.1852], ["C", 0.8333, 0.1667, 0.1852], ["Si", 1.0, 0.5, 0.2281], ["Si", 0.1667, 0.8333, 0.2281], ["Si", 0.0, 0.0, 0.2281], ["Si", 0.1667, 0.3333, 0.2281], ["Si", 0.3333, 0.6667, 0.2281], ["Si", 0.3333, 0.1667, 0.2281], ["Si", 0.5, 0.5, 0.2281], ["Si", 0.6667, 0.8333, 0.2281], ["Si", 0.5, 1.0, 0.2281], ["Si", 0.6667, 0.3333, 0.2281], ["Si", 0.8333, 0.6667, 0.2281], ["Si", 0.8333, 0.1667, 0.2281], ["C", 0.1667, 0.6667, 0.2424], ["C", 0.3333, 0.0, 0.2424], ["C", 0.1667, 0.1667, 0.2424], ["C", 0.3333, 0.5, 0.2424], ["C", 0.5, 0.8333, 0.2424], ["C", 0.5, 0.3333, 0.2424], ["C", 0.6667, 0.6667, 0.2424], ["C", 0.8333, 0.0, 0.2424], ["C", 0.6667, 0.1667, 0.2424], ["C", 0.8333, 0.5, 0.2424], ["C", 0.0, 0.8333, 0.2424], ["C", 0.0, 0.3333, 0.2424], ["H", 0.1667, 0.6667, 0.2667], ["H", 0.3333, 0.0, 0.2667], ["H", 0.1667, 0.1667, 0.2667], ["H", 0.3333, 0.5, 0.2667], ["H", 0.5, 0.8333, 0.2667], ["H", 0.5, 0.3333, 0.2667], ["H", 0.6667, 0.6667, 0.2667], ["H", 0.8333, 0.0, 0.2667], ["H", 0.6667, 0.1667, 0.2667], ["H", 0.8333, 0.5, 0.2667], ["H", 0.0, 0.8333, 0.2667], ["H", 0.0, 0.3333, 0.2667], ["N", 0.1773, 0.3532, 0.9611], ["Hf", 0.9023, 0.3684, 0.6927], ["N", 0.489, 0.7559, 0.7976], ["Hf", 0.5093, 0.3323, 0.931], ["O", 0.0491, 0.6066, 0.7789], ["O", 0.1331, 0.4404, 0.8165], ["O", 0.6842, 0.9297, 0.7238], ["Hf", 0.5118, 0.2302, 0.691], ["N", 0.5031, 0.9906, 0.6629], ["O", 0.4746, 0.7369, 0.9143], ["N", 0.8157, 0.6736, 0.6607], ["O", 0.7307, 0.3694, 0.8414], ["O", 0.2913, 0.5223, 0.7568], ["O", 0.7707, 0.692, 0.7271], ["Hf", 0.1376, 0.5763, 0.7436], ["N", 0.5131, 0.4782, 0.7776], ["O", 0.1272, 0.4715, 0.7019], ["O", 0.5617, 0.0503, 0.8494], ["Hf", 0.7376, 0.2478, 0.8747], ["O", 0.0182, 0.8892, 0.8017], ["O", 0.3269, 0.6768, 0.9643], ["O", 0.757, 0.467, 0.7869], ["O", 0.0304, 0.6874, 0.9116], ["Hf", 0.8954, 0.0566, 0.8707], ["O", 0.6627, 0.3259, 0.6582], ["O", 0.7253, 0.0448, 0.8962], ["Hf", 0.2211, 0.726, 0.9275], ["O", 0.8478, 0.6702, 0.9627], ["O", 0.942, 0.3691, 0.7402], ["Sr", 0.2114, 0.3826, 0.8699], ["O", 0.1526, 0.832, 0.6598], ["O", 0.1837, 0.9578, 0.8532], ["O", 0.5577, 0.4373, 0.7055], ["O", 0.4174, 0.2256, 0.8368], ["O", 0.9832, 0.4991, 0.6569], ["O", 0.2242, 0.2743, 0.7939], ["O", 0.9113, 0.2551, 0.8529], ["Hf", 0.5085, 0.781, 0.7491], ["Hf", 0.3035, 0.4888, 0.686], ["O", 0.95, 0.0965, 0.7673], ["O", 0.6732, 0.3559, 0.9613], ["Sr", 0.0838, 0.9486, 0.9242], ["O", 0.3265, 0.9005, 0.9016], ["Hf", 0.0004, 0.3072, 0.9355], ["O", 0.8904, 0.8673, 0.8779], ["O", 0.6923, 0.1925, 0.7088], ["O", 0.3588, 0.0358, 0.7098], ["Hf", 0.6034, 0.9643, 0.8117], ["Hf", 0.0051, 0.2177, 0.8097], ["O", 0.1167, 0.7032, 0.7108], ["Hf", 0.9304, 0.4705, 0.8113], ["Hf", 0.693, 0.019, 0.6831], ["O", 0.996, 0.0122, 0.6549], ["Hf", 0.8579, 0.5338, 0.9334], ["O", 0.3975, 0.4138, 0.9076], ["O", 0.7984, 0.0031, 0.826], ["O", 0.0823, 0.1371, 0.8422], ["O", 0.4822, 0.5182, 0.6565], ["Hf", 0.0097, 0.9532, 0.7583], ["O", 0.997, 0.0097, 0.9631], ["N", 0.6008, 0.031, 0.7687], ["Hf", 0.5988, 0.4429, 0.8208], ["O", 0.4471, 0.4999, 0.8389], ["Sr", 0.6193, 0.6516, 0.8825], ["O", 0.508, 0.9952, 0.9613], ["O", 0.0036, 0.6296, 0.8414], ["O", 0.5285, 0.204, 0.8967], ["N", 0.3508, 0.8139, 0.7372], ["O", 0.2571, 0.3002, 0.7125], ["O", 0.3495, 0.1845, 0.6598], ["O", 0.8328, 0.1877, 0.656], ["Hf", 0.4085, 0.0217, 0.7569], ["O", 0.3487, 0.9936, 0.8001], ["O", 0.9194, 0.159, 0.7056], ["O", 0.6694, 0.837, 0.6592], ["O", 0.4747, 0.6493, 0.7099], ["O", 0.1765, 0.8273, 0.9617], ["Hf", 0.3409, 0.3135, 0.7544], ["O", 0.7448, 0.6395, 0.8362], ["Hf", 0.6052, 0.9284, 0.9334], ["Hf", 0.2335, 0.0888, 0.8148], ["O", 0.3203, 0.6674, 0.6596], ["O", 0.6865, 0.4986, 0.9094], ["O", 0.1808, 0.5164, 0.9133], ["O", 0.8392, 0.5054, 0.7124], ["O", 0.3557, 0.1827, 0.96], ["Hf", 0.9571, 0.7293, 0.696], ["O", 0.8329, 0.1646, 0.9615], ["O", 0.0301, 0.1862, 0.9035], ["O", 0.673, 0.8415, 0.9629], ["O", 0.1671, 0.3207, 0.6571], ["N", 0.0287, 0.9392, 0.7139], ["Hf", 0.3614, 0.5372, 0.8017], ["O", 0.2245, 0.082, 0.7629], ["O", 0.5033, 0.4951, 0.9628], ["O", 0.8602, 0.3592, 0.9096], ["Hf", 0.6844, 0.4833, 0.7458], ["Hf", 0.0786, 0.1271, 0.691], ["Hf", 0.3478, 0.5206, 0.9395], ["O", 0.9959, 0.4911, 0.9621], ["Hf", 0.3133, 0.8488, 0.6897], ["O", 0.5023, 0.2529, 0.745], ["Hf", 0.3926, 0.0457, 0.8683], ["Hf", 0.6444, 0.6479, 0.687], ["O", 0.8535, 0.257, 0.7925], ["Hf", 0.8068, 0.1582, 0.7486], ["Hf", 0.9587, 0.7828, 0.8425]]}, "structure_after_r2scan": {"lattice_angstrom": [[9.228, 5.328, 0.0], [-9.228, 5.328, 0.0], [0.0, 0.0, 44.145]], "sites_fractional": [["Si", 0.9952, 0.4984, 0.621], ["Si", 0.1604, 0.8303, 0.6221], ["Si", 0.9966, 0.9981, 0.6188], ["Si", 0.1629, 0.3266, 0.6199], ["Si", 0.3284, 0.6643, 0.6219], ["Si", 0.3332, 0.1658, 0.6225], ["Si", 0.4949, 0.4987, 0.6196], ["Si", 0.6638, 0.829, 0.6207], ["Si", 0.4992, 0.9968, 0.6235], ["Si", 0.6653, 0.331, 0.6209], ["Si", 0.8276, 0.6636, 0.6221], ["Si", 0.8317, 0.1689, 0.6189], ["C", 0.1636, 0.6658, 0.6075], ["C", 0.3313, 0.9973, 0.6088], ["C", 0.1668, 0.1636, 0.6062], ["C", 0.328, 0.4979, 0.6067], ["C", 0.4969, 0.8301, 0.6078], ["C", 0.498, 0.3324, 0.6073], ["C", 0.663, 0.6643, 0.6064], ["C", 0.8289, 0.9985, 0.6064], ["C", 0.6624, 0.1636, 0.6064], ["C", 0.8299, 0.4986, 0.6068], ["C", 0.996, 0.8301, 0.6069], ["C", 0.9996, 0.3334, 0.6063], ["Si", 0.1662, 0.6667, 0.5642], ["Si", 0.3331, 0.9994, 0.5648], ["Si", 0.1674, 0.1662, 0.5636], ["Si", 0.3322, 0.4999, 0.5638], ["Si", 0.4993, 0.8329, 0.5644], ["Si", 0.4996, 0.333, 0.5641], ["Si", 0.6662, 0.6663, 0.5637], ["Si", 0.8319, 0.9994, 0.5635], ["Si", 0.6652, 0.1656, 0.5638], ["Si", 0.8326, 0.4999, 0.564], ["Si", 0.9995, 0.8322, 0.564], ["Si", 0.0001, 0.3337, 0.5636], ["C", 0.1667, 0.5, 0.5496], ["C", 0.3333, 0.8333, 0.5496], ["C", 0.1667, 1.0, 0.5496], ["C", 0.3333, 0.3333, 0.5496], ["C", 0.5, 0.6667, 0.5496], ["C", 0.5, 0.1667, 0.5496], ["C", 0.6667, 0.5, 0.5496], ["C", 0.8333, 0.8333, 0.5496], ["C", 0.6667, 1.0, 0.5496], ["C", 0.8333, 0.3333, 0.5496], ["C", 0.0, 0.6667, 0.5496], ["C", 0.0, 0.1667, 0.5496], ["Si", 0.1667, 0.5, 0.5067], ["Si", 0.3333, 0.8333, 0.5067], ["Si", 0.1667, 1.0, 0.5067], ["Si", 0.3333, 0.3333, 0.5067], ["Si", 0.5, 0.6667, 0.5067], ["Si", 0.5, 0.1667, 0.5067], ["Si", 0.6667, 0.5, 0.5067], ["Si", 0.8333, 0.8333, 0.5067], ["Si", 0.6667, 1.0, 0.5067], ["Si", 0.8333, 0.3333, 0.5067], ["Si", 0.0, 0.6667, 0.5067], ["Si", 0.0, 0.1667, 0.5067], ["C", 0.1667, 0.6667, 0.4924], ["C", 0.3333, 0.0, 0.4924], ["C", 0.1667, 0.1667, 0.4924], ["C", 0.3333, 0.5, 0.4924], ["C", 0.5, 0.8333, 0.4924], ["C", 0.5, 0.3333, 0.4924], ["C", 0.6667, 0.6667, 0.4924], ["C", 0.8333, 0.0, 0.4924], ["C", 0.6667, 0.1667, 0.4924], ["C", 0.8333, 0.5, 0.4924], ["C", 0.0, 0.8333, 0.4924], ["C", 0.0, 0.3333, 0.4924], ["Si", 0.1667, 0.6667, 0.4497], ["Si", 0.3333, 0.0, 0.4497], ["Si", 0.1667, 0.1667, 0.4497], ["Si", 0.3333, 0.5, 0.4497], ["Si", 0.5, 0.8333, 0.4497], ["Si", 0.5, 0.3333, 0.4497], ["Si", 0.6667, 0.6667, 0.4497], ["Si", 0.8333, 0.0, 0.4497], ["Si", 0.6667, 0.1667, 0.4497], ["Si", 0.8333, 0.5, 0.4497], ["Si", 0.0, 0.8333, 0.4497], ["Si", 0.0, 0.3333, 0.4497], ["C", 1.0, 0.5, 0.4355], ["C", 0.1667, 0.8333, 0.4355], ["C", 0.0, 0.0, 0.4355], ["C", 0.1667, 0.3333, 0.4355], ["C", 0.3333, 0.6667, 0.4355], ["C", 0.3333, 0.1667, 0.4355], ["C", 0.5, 0.5, 0.4355], ["C", 0.6667, 0.8333, 0.4355], ["C", 0.5, 1.0, 0.4355], ["C", 0.6667, 0.3333, 0.4355], ["C", 0.8333, 0.6667, 0.4355], ["C", 0.8333, 0.1667, 0.4355], ["Si", 1.0, 0.5, 0.3926], ["Si", 0.1667, 0.8333, 0.3926], ["Si", 0.0, 0.0, 0.3926], ["Si", 0.1667, 0.3333, 0.3926], ["Si", 0.3333, 0.6667, 0.3926], ["Si", 0.3333, 0.1667, 0.3926], ["Si", 0.5, 0.5, 0.3926], ["Si", 0.6667, 0.8333, 0.3926], ["Si", 0.5, 1.0, 0.3926], ["Si", 0.6667, 0.3333, 0.3926], ["Si", 0.8333, 0.6667, 0.3926], ["Si", 0.8333, 0.1667, 0.3926], ["C", 0.1667, 0.6667, 0.3783], ["C", 0.3333, 0.0, 0.3783], ["C", 0.1667, 0.1667, 0.3783], ["C", 0.3333, 0.5, 0.3783], ["C", 0.5, 0.8333, 0.3783], ["C", 0.5, 0.3333, 0.3783], ["C", 0.6667, 0.6667, 0.3783], ["C", 0.8333, 0.0, 0.3783], ["C", 0.6667, 0.1667, 0.3783], ["C", 0.8333, 0.5, 0.3783], ["C", 0.0, 0.8333, 0.3783], ["C", 0.0, 0.3333, 0.3783], ["H", 0.1667, 0.6667, 0.3541], ["H", 0.3333, 0.0, 0.3541], ["H", 0.1667, 0.1667, 0.3541], ["H", 0.3333, 0.5, 0.3541], ["H", 0.5, 0.8333, 0.3541], ["H", 0.5, 0.3333, 0.3541], ["H", 0.6667, 0.6667, 0.3541], ["H", 0.8333, 0.0, 0.3541], ["H", 0.6667, 0.1667, 0.3541], ["H", 0.8333, 0.5, 0.3541], ["H", 0.0, 0.8333, 0.3541], ["H", 0.0, 0.3333, 0.3541], ["Si", 0.003, 0.4992, 0.0], ["Si", 0.1691, 0.8333, 0.9991], ["Si", 0.0013, 0.005, 0.9996], ["Si", 0.1703, 0.3345, 0.9999], ["Si", 0.3354, 0.6699, 0.0014], ["Si", 0.336, 0.1677, 0.9986], ["Si", 0.5049, 0.4998, 0.0007], ["Si", 0.6703, 0.8368, 0.9998], ["Si", 0.5023, 0.0004, 0.9988], ["Si", 0.6695, 0.3359, 0.9999], ["Si", 0.8394, 0.6707, 0.9991], ["Si", 0.8349, 0.1668, 0.0001], ["C", 0.1675, 0.6667, 0.0142], ["C", 0.3355, 0.0006, 0.0129], ["C", 0.1713, 0.1688, 0.014], ["C", 0.3383, 0.5032, 0.0141], ["C", 0.5025, 0.8352, 0.0142], ["C", 0.5025, 0.3332, 0.0142], ["C", 0.6709, 0.6689, 0.0131], ["C", 0.8337, 0.0013, 0.0148], ["C", 0.6678, 0.1682, 0.0133], ["C", 0.8367, 0.5017, 0.0136], ["C", 0.0039, 0.8365, 0.0134], ["C", 0.002, 0.3336, 0.0143], ["Si", 0.1663, 0.6665, 0.057], ["Si", 0.3334, 0.0001, 0.0563], ["Si", 0.1676, 0.1669, 0.0566], ["Si", 0.3342, 0.5005, 0.057], ["Si", 0.5006, 0.8339, 0.057], ["Si", 0.5001, 0.3328, 0.0569], ["Si", 0.6677, 0.6673, 0.0566], ["Si", 0.8332, 0.0002, 0.057], ["Si", 0.6665, 0.1668, 0.0566], ["Si", 0.8339, 0.5002, 0.0567], ["Si", 0.0008, 0.8339, 0.0564], ["Si", 0.0001, 0.3331, 0.0569], ["C", 0.1667, 0.5, 0.0712], ["C", 0.3333, 0.8333, 0.0712], ["C", 0.1667, 1.0, 0.0712], ["C", 0.3333, 0.3333, 0.0712], ["C", 0.5, 0.6667, 0.0712], ["C", 0.5, 0.1667, 0.0712], ["C", 0.6667, 0.5, 0.0712], ["C", 0.8333, 0.8333, 0.0712], ["C", 0.6667, 1.0, 0.0712], ["C", 0.8333, 0.3333, 0.0712], ["C", 0.0, 0.6667, 0.0712], ["C", 0.0, 0.1667, 0.0712], ["Si", 0.1667, 0.5, 0.1141], ["Si", 0.3333, 0.8333, 0.1141], ["Si", 0.1667, 1.0, 0.1141], ["Si", 0.3333, 0.3333, 0.1141], ["Si", 0.5, 0.6667, 0.1141], ["Si", 0.5, 0.1667, 0.1141], ["Si", 0.6667, 0.5, 0.1141], ["Si", 0.8333, 0.8333, 0.1141], ["Si", 0.6667, 1.0, 0.1141], ["Si", 0.8333, 0.3333, 0.1141], ["Si", 0.0, 0.6667, 0.1141], ["Si", 0.0, 0.1667, 0.1141], ["C", 0.1667, 0.6667, 0.1284], ["C", 0.3333, 0.0, 0.1284], ["C", 0.1667, 0.1667, 0.1284], ["C", 0.3333, 0.5, 0.1284], ["C", 0.5, 0.8333, 0.1284], ["C", 0.5, 0.3333, 0.1284], ["C", 0.6667, 0.6667, 0.1284], ["C", 0.8333, 0.0, 0.1284], ["C", 0.6667, 0.1667, 0.1284], ["C", 0.8333, 0.5, 0.1284], ["C", 0.0, 0.8333, 0.1284], ["C", 0.0, 0.3333, 0.1284], ["Si", 0.1667, 0.6667, 0.1711], ["Si", 0.3333, 0.0, 0.1711], ["Si", 0.1667, 0.1667, 0.1711], ["Si", 0.3333, 0.5, 0.1711], ["Si", 0.5, 0.8333, 0.1711], ["Si", 0.5, 0.3333, 0.1711], ["Si", 0.6667, 0.6667, 0.1711], ["Si", 0.8333, 0.0, 0.1711], ["Si", 0.6667, 0.1667, 0.1711], ["Si", 0.8333, 0.5, 0.1711], ["Si", 0.0, 0.8333, 0.1711], ["Si", 0.0, 0.3333, 0.1711], ["C", 1.0, 0.5, 0.1852], ["C", 0.1667, 0.8333, 0.1852], ["C", 0.0, 0.0, 0.1852], ["C", 0.1667, 0.3333, 0.1852], ["C", 0.3333, 0.6667, 0.1852], ["C", 0.3333, 0.1667, 0.1852], ["C", 0.5, 0.5, 0.1852], ["C", 0.6667, 0.8333, 0.1852], ["C", 0.5, 1.0, 0.1852], ["C", 0.6667, 0.3333, 0.1852], ["C", 0.8333, 0.6667, 0.1852], ["C", 0.8333, 0.1667, 0.1852], ["Si", 1.0, 0.5, 0.2281], ["Si", 0.1667, 0.8333, 0.2281], ["Si", 0.0, 0.0, 0.2281], ["Si", 0.1667, 0.3333, 0.2281], ["Si", 0.3333, 0.6667, 0.2281], ["Si", 0.3333, 0.1667, 0.2281], ["Si", 0.5, 0.5, 0.2281], ["Si", 0.6667, 0.8333, 0.2281], ["Si", 0.5, 1.0, 0.2281], ["Si", 0.6667, 0.3333, 0.2281], ["Si", 0.8333, 0.6667, 0.2281], ["Si", 0.8333, 0.1667, 0.2281], ["C", 0.1667, 0.6667, 0.2424], ["C", 0.3333, 0.0, 0.2424], ["C", 0.1667, 0.1667, 0.2424], ["C", 0.3333, 0.5, 0.2424], ["C", 0.5, 0.8333, 0.2424], ["C", 0.5, 0.3333, 0.2424], ["C", 0.6667, 0.6667, 0.2424], ["C", 0.8333, 0.0, 0.2424], ["C", 0.6667, 0.1667, 0.2424], ["C", 0.8333, 0.5, 0.2424], ["C", 0.0, 0.8333, 0.2424], ["C", 0.0, 0.3333, 0.2424], ["H", 0.1667, 0.6667, 0.2667], ["H", 0.3333, 0.0, 0.2667], ["H", 0.1667, 0.1667, 0.2667], ["H", 0.3333, 0.5, 0.2667], ["H", 0.5, 0.8333, 0.2667], ["H", 0.5, 0.3333, 0.2667], ["H", 0.6667, 0.6667, 0.2667], ["H", 0.8333, 0.0, 0.2667], ["H", 0.6667, 0.1667, 0.2667], ["H", 0.8333, 0.5, 0.2667], ["H", 0.0, 0.8333, 0.2667], ["H", 0.0, 0.3333, 0.2667], ["N", 0.1765, 0.3506, 0.9616], ["Hf", 0.9058, 0.3541, 0.6925], ["N", 0.4925, 0.7362, 0.7981], ["Hf", 0.5036, 0.316, 0.9317], ["O", 0.0469, 0.586, 0.7799], ["O", 0.1336, 0.4151, 0.8165], ["O", 0.6867, 0.9121, 0.7229], ["Hf", 0.5116, 0.2062, 0.6896], ["N", 0.5054, 0.9922, 0.6635], ["O", 0.4823, 0.7077, 0.9133], ["N", 0.8143, 0.6646, 0.6607], ["O", 0.7291, 0.3478, 0.8417], ["O", 0.2958, 0.5211, 0.7575], ["O", 0.7746, 0.6746, 0.7284], ["Hf", 0.1372, 0.5632, 0.7442], ["N", 0.5106, 0.4538, 0.7774], ["O", 0.1293, 0.4639, 0.7023], ["O", 0.5593, 0.0295, 0.8512], ["Hf", 0.7377, 0.2294, 0.8757], ["O", 0.0192, 0.8651, 0.8029], ["O", 0.3329, 0.6747, 0.9633], ["O", 0.7556, 0.4422, 0.7869], ["O", 0.0202, 0.6734, 0.9107], ["Hf", 0.89, 0.0359, 0.8708], ["O", 0.6617, 0.318, 0.6579], ["O", 0.7221, 0.0276, 0.8973], ["Hf", 0.2017, 0.7012, 0.9291], ["O", 0.8497, 0.6677, 0.9619], ["O", 0.9432, 0.3516, 0.7405], ["Sr", 0.2086, 0.3631, 0.87], ["O", 0.1506, 0.8201, 0.6603], ["O", 0.1865, 0.9337, 0.8544], ["O", 0.5609, 0.418, 0.7059], ["O", 0.4166, 0.201, 0.8373], ["O", 0.9836, 0.4934, 0.6577], ["O", 0.2247, 0.2485, 0.7933], ["O", 0.9096, 0.237, 0.8534], ["Hf", 0.5102, 0.7647, 0.7496], ["Hf", 0.3035, 0.4756, 0.6865], ["O", 0.949, 0.0683, 0.7674], ["O", 0.672, 0.3503, 0.9619], ["Sr", 0.0482, 0.9155, 0.9267], ["O", 0.3455, 0.8724, 0.904], ["Hf", 0.0006, 0.2906, 0.9354], ["O", 0.8858, 0.8465, 0.8777], ["O", 0.6947, 0.178, 0.7092], ["O", 0.356, 0.0189, 0.71], ["Hf", 0.5952, 0.9452, 0.812], ["Hf", 0.0069, 0.194, 0.8094], ["O", 0.1195, 0.6976, 0.7128], ["Hf", 0.9285, 0.4451, 0.8119], ["Hf", 0.6969, 0.0067, 0.683], ["O", 0.9936, 0.0037, 0.6553], ["Hf", 0.8493, 0.5178, 0.9338], ["O", 0.3892, 0.3913, 0.908], ["O", 0.7905, 0.9844, 0.8269], ["O", 0.079, 0.1138, 0.8425], ["O", 0.4824, 0.5084, 0.6571], ["Hf", 0.0065, 0.9235, 0.7586], ["O", 0.9964, 0.0173, 0.9639], ["N", 0.6028, 0.0053, 0.7682], ["Hf", 0.5987, 0.4201, 0.8207], ["O", 0.4472, 0.4766, 0.8386], ["Sr", 0.6166, 0.6318, 0.8808], ["O", 0.5077, 0.9925, 0.9616], ["O", 0.0034, 0.6039, 0.8422], ["O", 0.5247, 0.1838, 0.8985], ["N", 0.3543, 0.7985, 0.7364], ["O", 0.2571, 0.2885, 0.7137], ["O", 0.3444, 0.1728, 0.6602], ["O", 0.8336, 0.179, 0.6563], ["Hf", 0.4119, 0.0017, 0.7566], ["O", 0.3604, 0.9729, 0.8005], ["O", 0.9222, 0.1441, 0.7054], ["O", 0.6661, 0.8269, 0.659], ["O", 0.4766, 0.6324, 0.7104], ["O", 0.1725, 0.8209, 0.9617], ["Hf", 0.345, 0.2849, 0.7542], ["O", 0.7478, 0.6172, 0.8355], ["Hf", 0.5797, 0.9053, 0.9317], ["Hf", 0.2364, 0.0628, 0.8156], ["O", 0.3221, 0.6611, 0.6601], ["O", 0.6804, 0.4824, 0.9094], ["O", 0.177, 0.5015, 0.9132], ["O", 0.8456, 0.4918, 0.7122], ["O", 0.3542, 0.1773, 0.9612], ["Hf", 0.9622, 0.7172, 0.6947], ["O", 0.8381, 0.1722, 0.9629], ["O", 0.0265, 0.1657, 0.9035], ["O", 0.6668, 0.8433, 0.9625], ["O", 0.1675, 0.3146, 0.6573], ["N", 0.0298, 0.9241, 0.7138], ["Hf", 0.3632, 0.5156, 0.8011], ["O", 0.2237, 0.0515, 0.764], ["O", 0.502, 0.4882, 0.9629], ["O", 0.8574, 0.3454, 0.9103], ["Hf", 0.69, 0.4631, 0.7454], ["Hf", 0.0829, 0.1116, 0.6915], ["Hf", 0.3503, 0.5109, 0.9386], ["O", 0.0039, 0.4971, 0.9617], ["Hf", 0.313, 0.8329, 0.6897], ["O", 0.5062, 0.2309, 0.7457], ["Hf", 0.3928, 0.0218, 0.8712], ["Hf", 0.6443, 0.6292, 0.6881], ["O", 0.8553, 0.2341, 0.7924], ["Hf", 0.8106, 0.1385, 0.7484], ["Hf", 0.9602, 0.7586, 0.8435]]}, "definitions": "The barrier for holes is the channel's valence edge less the insulator's, and that for electrons is the insulator's conduction edge less the channel's. By our own rule, the glass's valence edge passes over one filled level for every 20 anions, which in oxides usually puts it 0.2 to 0.7 eV under the highest, and with nitrogen can put it further. Its conduction edge passes over up to as many empty levels that are spread over fewer than ten atoms.", "run_times": ["r²SCAN and HSE06 on the channel's crystal (8 atoms): 8 s on 16 vCPUs (Intel Xeon).", "melt, quench and vibrations of the glass with PET-MAD, 6 runs (101 atoms): 3,575 to 3,692 s each on 4 vCPUs (AMD EPYC).", "r²SCAN relaxation of the glass in the DFT code, 6 runs (101 atoms): 196 to 659 s each on 16 vCPUs (AMD EPYC, Intel Xeon).", "levels of the glass in the DFT code, once with HSE06 and twice with dielectric-dependent PBE0, 6 runs (101 atoms): 480 to 1,556 s each on 16 vCPUs (AMD EPYC, Intel Xeon).", "melt and quench of the insulator on the channel with PET-MAD, 10 runs (275 atoms): 1,076 to 1,880 s each on 16 vCPUs (AMD EPYC).", "r²SCAN relaxation of the stack in the DFT code, 10 runs (371 atoms): 205 to 982 s each on 16 vCPUs (AMD EPYC, Intel Xeon)."]}